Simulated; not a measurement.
{"formula": "MgCrO4", "space_group": "Cmcm", "property": "point defect", "of": {"defect": "Li on Mg's site"}, "method": {"name": "r²SCAN supercell at one k-point, searched from several starting structures in PBEsol, corrected for its size, and set against HSE06's band edges", "program": "VASP 6.6.1, with our DFT code for the band edges and the permittivity, and pydefect 0.10.1 for the correction", "known_error": "Twenty-four acceptors' levels were 0.26 eV from measured ones on average, and mostly too deep, and localised holes were up to 0.8 eV too deep; formation energies were 0.5 eV off for Schottky and Frenkel pairs, nearly all in halides, and a like calculation of neutral oxygen vacancies was 0.8 eV off."}, "notes": ["Charges from +1 to −1 were calculated, in a supercell of 96 atoms whose images lie 11.0 Å apart. There, at one mean-value k-point, away from Γ, VASP relaxed eight defect structures with PBEsol, and then, with r²SCAN, the best at each charge that the defect held. A relaxation stops, often at its first step in the second functional, once it is predicted to gain under 4 meV more in the first or 8 meV in the second, and that gain is counted. One that runs out of steps may have up to 50 meV left. The size correction (after Kumagai and Oba) uses a static permittivity of 5.9 to 9.6 by axis.", "Only the nearest neighbours are listed, so longer bonds may be left out. In such a compound of Cr, HSE06's gap may be too wide as well as too narrow, and the levels' depths err with it. The edges' error also passes into the formation energies of charged states, and of those with a shallow or localised carrier.", "The remaining notes are on the crystal's structure and ground state.", "In a chromate or an alkali metal's vanadate, the gap in r²SCAN can be too wide, as four were by 15 to 23% in our tests."], "caution": "Some of these results are doubtful; see the notes after them.", "values": {"host_band_gap_eV": 3.78, "stable_charges": [0, -1], "further_charges_may_be_stable": true, "transition_levels": [{"charges": "0/-1", "above_valence_band_eV": 0.93, "below_conduction_band_eV": 2.85, "kind": "hole localised at the defect"}], "formation_energy_with_fermi_level_at_valence_band_top_eV": {"+1": 2.58, "0": 2.45, "-1": 3.38}, "formation_energy_with_fermi_level_in_mid_gap_eV": 1.49, "growth_for_these_energies": {"chemical_potentials_from_elements_at_0_K_eV": {"Li": -3.15, "Mg": -4.97}, "in_equilibrium_with": ["solid MgO from the Materials Project", "solid Li₂CrO₄ from the Materials Project", "solid MgCr₂O₄ from the Materials Project"]}, "unpaired_electrons": {"0": 1, "-1": 0}, "capture_of_a_carrier": {"charge_before": 0, "captures": "electron", "zero_phonon_line_eV": 2.85, "relaxation_energy_eV": 0.58, "mean_phonon_energy_meV": 72, "huang_rhys_factor": 8.2, "classical_barrier_to_nonradiative_capture_eV": 2.19, "emission_peak_if_radiative_eV": 2.27, "emission_width_at_300_K_eV": 0.51}}, "structure": {"cell": {"a": 5.485, "b": 8.314, "c": 6.345}, "sites": [["Mg", "4a", 0, 0, 0], ["Cr", "4c", 0, 0.3587, 0.25], ["O", "8f", 0, 0.2467, 0.0438], ["O", "8g", 0.2479, 0.973, 0.25]], "relaxed_in": "r²SCAN", "starting_structure": "a calculated one from the Materials Project"}, "ground_state": {"method": "r²SCAN", "program": "our DFT code", "energy_above_hull_meV_per_atom": 0, "magnetic_order": "none"}, "notes_on_the_results": {"notes": ["Aligned by the mean electrostatic potential, HSE06's valence-band top lies 0.67 eV below r²SCAN's, and its conduction-band bottom 0.46 eV above r²SCAN's, whose gap is 2.65 eV with the supercell's settings. Unless it is said below, a deep level stays put while those edges move, so its depth changes by that edge's shift.", "At the level (0/−1) the hole is localised on and around one O (one with 1 Cr, 1 Li and 1 Mg neighbours). Its energy is taken from the orbital that it empties, in the distorted cell with that orbital filled, since r²SCAN would spread it out, and moves with the valence-band top from r²SCAN to HSE06. It isn't known whether the defect can turn positive, since no starting structure put a second hole into the first one's distortion.", "At a charge of −1, it has 6 O at 2.08 to 2.17 Å, where Mg had 6 O at 2.07 to 2.10 Å. At a charge of 0 the defect has the localised hole. 42% of its orbital is on one O, with 43% in all on two more O nearby. The first O's bond to Cr, of 1.65 Å, lengthens by 0.02 Å, its bond to Mg, of 2.06 Å, lengthens by 0.10 Å, and its bond to Li, of 2.16 Å, lengthens by 0.18 Å.", "At a charge of +1 it or the atoms near it can rearrange, but the best such structure that was found misses being stable by 0.13 eV where it comes nearest: it has 5 O at 1.92 to 2.31 Å, where Mg had 6 O at 2.07 to 2.10 Å (of which 1 O is now 2.45 Å away), and lies 0.5 Å off the site, and one O atom has moved 1.1 Å off its site.", "By these energies the crystal can't form from O₂ at 1000 K and 1 bar (−1.10 eV for O), so the growth that needs the least of that gas is taken, whether or not it is the best.", "At a charge of 0 the defect can capture an electron from the conduction-band bottom, which frees 2.85 eV. The atoms then move, by 1.4 amu^½ Å in mass-weighted distance, and give 0.58 eV to phonons, so the emission peaks at 2.27 eV. Of that relaxation, 0.25 eV is the correction for the cell's size, mostly for the ions' polarisation beyond it. The motion and its forces are only those within the cell. By the forces that set off that motion, the phonons' mean energy is 72 meV, and so the Huang–Rhys factor is 8.2. That makes the band 0.48 eV wide at half its height in the cold, and 0.51 eV at 300 K. The two states' parabolas cross 2.2 eV up, which is the classical barrier to capture without light. Any error in HSE06's gap passes into these energies. Stiff modes rule the phonons' mean energy, so the Huang–Rhys factor is a lower bound. The electron is taken from its band's edge, though by this method it first traps itself in this crystal, by 0.43 eV, which would lower the zero-phonon line by as much. In our tests in GaN, this method's emission peaks were 0.15 to 0.9 eV too low.", "By this method a hole also traps itself in the perfect crystal, by perhaps 0.25 eV, so no more than the rest of its depth binds it to the defect.", "With the Fermi level less than 0.40 eV below the conduction-band bottom its energy is below zero, so it would form until it had pushed the Fermi level back."]}, "run_times": {"this_property": ["Our DFT code, r²SCAN single point (12 atoms, 60 k-points): 5 s on 4 vCPUs (AMD EPYC).", "Our DFT code, HSE06 single point with band energies (12 atoms, 84 k-points, bands at 1 k-point): 33 s on 16 vCPUs (AMD EPYC).", "Our DFT code, r²SCAN single point with band energies (12 atoms, 180 k-points, bands at 4 k-points): 7 s on 4 vCPUs (AMD EPYC).", "Our DFT code, r²SCAN DFPT Γ-point phonons, permittivity and Born charges with their ground state (12 atoms, 128 k-points, further k-points of its own for the field's response): 27 s on 16 vCPUs (AMD EPYC).", "pydefect, finite-size charge corrections, 14 runs: 2 to 3 s each on 4 vCPUs, summing to 31 s.", "Its runs, timed or not, include those on the perfect crystal, and any on an element, but not those behind its hull of competing phases."]}}